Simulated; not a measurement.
{"material": "amorphous Zr₀.₉Y₀.₁O₁.₉₅ on AlGaAs₂", "family": "amorphous insulators on silicon, germanium and other cubic channels", "design": {"channel": "AlGaAs2", "host": "Zr", "guest": "Y", "share": 0.1, "nitrogen": 0}, "what": "one cell of amorphous Zr₀.₉Y₀.₁O₁.₉₅", "formula": "Y4Zr31O68", "method": "Quenched from the melt with the learned potential PET-MAD, which also gave the vibrations, and relaxed with its cell in r²SCAN (our DFT code). The gap with vibrations is from one snapshot, so its difference from the gap at rest is noisy. A gap is at Γ. It passes over one filled level for every 20 anions, and up to as many empty ones that are spread over fewer than ten atoms. The optical permittivity is from r²SCAN in VASP.", "check_against_measurements": {"summary": "This method failed its check, against internal photoemission from one group on 12 channels and photoemission from seven groups on silicon. Between channels, a change in the insulator's conduction edge over the channel's valence edge was 0.68 eV off (root mean square), where 0.5 was allowed and predicting no change gives 0.70. A change of insulator was 0.69 eV off for electrons, against 0.64, and 0.87 for holes, against 0.92. Without silica, both were about twice as far off as predicting no change. Against internal photoemission, the conduction edges of insulators other than silica lay 0.5 eV too low on silicon, on average, and 0.5 eV too high on germanium. Barriers for holes were 0.7 eV too high on average, and Al₂O₃'s and HfO₂'s on silicon 0.9 to 2.3 eV too high. Nine of the alloy channels weren't compared, SiGe among them. The channel's gap, which the barrier for electrons subtracts, is unchecked, as are the density, the permittivity and the bonds.", "properties": {}}, "caveats": ["By our own rule, a cell is partly crystallised if its cations' strongest Bragg peak is over half a perfect crystal's. Glassy ones have 0.15 to 0.4 of it, and some lie between.", "The hybrid's gaps of these glasses can miss those of real films by about 2 eV either way. Silica's is 9.9 eV against a measured 8.9 (Afanas'ev and Stesmans, 2000)."], "quench_ps": 14.1, "partly_crystallised": false, "density_g_cm3": 5.367, "optical_permittivity_zz": 4.536, "gap_ev": {"r2scan": 4.257, "hse06": 5.317, "dielectric_dependent_pbe0": 5.805, "dielectric_dependent_pbe0_with_vibrations": 5.399}, "cations": {"Y": {"anions_around": 7.0, "median_bond_angstrom": 2.312}, "Zr": {"anions_around": 6.839, "median_bond_angstrom": 2.135}}, "largest_force_left_ev_angstrom": 0.022, "structure_from_learned_potential": {"lattice_angstrom": [[10.988, 0.0, 0.0], [0.0, 10.988, 0.0], [0.0, 0.0, 10.988]], "sites_fractional": [["O", 0.1529, 0.5559, 0.3699], ["Zr", 0.7061, 0.0576, 0.4251], ["Zr", 0.1081, 0.26, 0.0582], ["O", 0.4524, 0.0858, 0.7287], ["Zr", 0.8106, 0.0347, 0.8889], ["O", 0.2359, 0.1743, 0.7851], ["O", 0.5502, 0.1482, 0.503], ["Zr", 0.5137, 0.5124, 0.6914], ["O", 0.3436, 0.4374, 0.5663], ["O", 0.6184, 0.7114, 0.7038], ["Zr", 0.4096, 0.853, 0.2929], ["O", 0.1065, 0.3593, 0.4818], ["O", 0.9891, 0.0038, 0.8497], ["O", 0.7398, 0.6783, 0.4892], ["Zr", 0.0296, 0.5426, 0.5435], ["Zr", 0.2619, 0.8416, 0.9897], ["O", 0.3066, 0.919, 0.1512], ["O", 0.3771, 0.2462, 0.3057], ["Zr", 0.4721, 0.3307, 0.4667], ["O", 0.854, 0.1663, 0.3643], ["O", 0.7732, 0.9534, 0.2656], ["Zr", 0.8634, 0.788, 0.5921], ["O", 0.3216, 0.2119, 0.5412], ["O", 0.7008, 0.5645, 0.0003], ["O", 0.7257, 0.9031, 0.5389], ["O", 0.3192, 0.0061, 0.3635], ["O", 0.6527, 0.9962, 0.8082], ["O", 0.1656, 0.8463, 0.8047], ["O", 0.3876, 0.9694, 0.9203], ["O", 0.73, 0.1286, 0.0346], ["Zr", 0.5042, 0.8809, 0.8058], ["Zr", 0.3382, 0.6014, 0.4527], ["Zr", 0.3815, 0.1596, 0.9145], ["O", 0.7748, 0.2121, 0.8119], ["O", 0.4656, 0.5258, 0.0956], ["O", 0.2322, 0.9594, 0.5879], ["O", 0.8906, 0.4003, 0.9641], ["Zr", 0.3992, 0.0376, 0.5357], ["O", 0.5443, 0.2574, 0.8825], ["Zr", 0.2071, 0.3707, 0.3186], ["O", 0.9993, 0.9175, 0.5967], ["O", 0.7092, 0.5992, 0.2281], ["O", 0.4857, 0.6982, 0.3736], ["O", 0.0743, 0.845, 0.0398], ["O", 0.4123, 0.6609, 0.6152], ["Zr", 0.6157, 0.1696, 0.7025], ["Y", 0.9511, 0.9553, 0.168], ["O", 0.6066, 0.7674, 0.9392], ["O", 0.1363, 0.6307, 0.8863], ["Zr", 0.6483, 0.9972, 0.1359], ["Zr", 0.5818, 0.6576, 0.1039], ["O", 0.9447, 0.6392, 0.6919], ["Zr", 0.8514, 0.5255, 0.1097], ["Zr", 0.581, 0.7706, 0.5225], ["O", 0.5425, 0.8362, 0.1605], ["Zr", 0.8052, 0.2342, 0.1967], ["O", 0.1554, 0.4971, 0.6895], ["O", 0.6751, 0.4913, 0.7895], ["Zr", 0.2036, 0.3093, 0.6441], ["Zr", 0.7312, 0.671, 0.8467], ["O", 0.1297, 0.3747, 0.9112], ["O", 0.1854, 0.6902, 0.5712], ["O", 0.9824, 0.715, 0.4669], ["O", 0.3722, 0.7471, 0.8695], ["Zr", 0.7158, 0.515, 0.3962], ["Zr", 0.1242, 0.691, 0.2335], ["O", 0.8377, 0.8264, 0.788], ["O", 0.0706, 0.8644, 0.2998], ["Y", 0.5033, 0.326, 0.1655], ["O", 0.1535, 0.209, 0.2392], ["Zr", 0.2589, 0.659, 0.7417], ["Zr", 0.3057, 0.1045, 0.1998], ["O", 0.534, 0.9307, 0.409], ["Y", 0.9139, 0.264, 0.5358], ["Zr", 0.0061, 0.4879, 0.8313], ["Zr", 0.126, 0.8458, 0.479], ["O", 0.6889, 0.3527, 0.0974], ["O", 0.8703, 0.4607, 0.4739], ["O", 0.7621, 0.1436, 0.5843], ["O", 0.3717, 0.5145, 0.8104], ["Zr", 0.1214, 0.0319, 0.7216], ["O", 0.3368, 0.306, 0.0351], ["O", 0.5628, 0.5161, 0.5078], ["Zr", 0.7077, 0.3491, 0.9141], ["O", 0.2651, 0.7581, 0.3643], ["O", 0.2575, 0.6853, 0.1066], ["O", 0.3726, 0.4613, 0.3355], ["O", 0.9053, 0.635, 0.9293], ["Y", 0.2842, 0.5017, 0.9995], ["O", 0.882, 0.3955, 0.2323], ["O", 0.9638, 0.6495, 0.1756], ["O", 0.0677, 0.1717, 0.6224], ["O", 0.5465, 0.332, 0.6471], ["O", 0.9549, 0.1573, 0.1052], ["O", 0.1523, 0.4288, 0.1519], ["O", 0.8112, 0.9127, 0.0291], ["Zr", 0.0017, 0.7911, 0.88], ["O", 0.6409, 0.1388, 0.2564], ["O", 0.9589, 0.3945, 0.6849], ["O", 0.4658, 0.1138, 0.0994], ["O", 0.4686, 0.8843, 0.627], ["O", 0.6172, 0.3628, 0.3448], ["O", 0.2111, 0.1092, 0.0278]]}, "structure_after_r2scan": {"lattice_angstrom": [[11.053, -0.055, 0.18], [-0.055, 10.885, 0.052], [0.18, 0.052, 10.988]], "sites_fractional": [["O", 0.1549, 0.5501, 0.3741], ["Zr", 0.7065, 0.0552, 0.4232], ["Zr", 0.1156, 0.2585, 0.0638], ["O", 0.4479, 0.0884, 0.7275], ["Zr", 0.8084, 0.0346, 0.8787], ["O", 0.2335, 0.1777, 0.7897], ["O", 0.5533, 0.1482, 0.5025], ["Zr", 0.5176, 0.5128, 0.6905], ["O", 0.3466, 0.4372, 0.5687], ["O", 0.6196, 0.6999, 0.6993], ["Zr", 0.412, 0.8528, 0.2934], ["O", 0.1095, 0.3545, 0.4858], ["O", 0.9876, 0.0025, 0.8463], ["O", 0.7483, 0.6761, 0.4793], ["Zr", 0.0319, 0.5385, 0.545], ["Zr", 0.2545, 0.8437, 0.9935], ["O", 0.3078, 0.9141, 0.1537], ["O", 0.3771, 0.2416, 0.3074], ["Zr", 0.4733, 0.3299, 0.4678], ["O", 0.8491, 0.1755, 0.3674], ["O", 0.775, 0.9591, 0.2608], ["Zr", 0.8677, 0.7855, 0.585], ["O", 0.326, 0.2097, 0.5447], ["O", 0.6966, 0.5701, 0.0003], ["O", 0.7303, 0.8969, 0.5303], ["O", 0.3177, 0.0008, 0.3684], ["O", 0.6454, 0.9983, 0.814], ["O", 0.167, 0.8472, 0.8023], ["O", 0.3867, 0.9679, 0.9215], ["O", 0.7356, 0.1414, 0.0252], ["Zr", 0.5032, 0.8754, 0.8093], ["Zr", 0.3379, 0.6002, 0.4522], ["Zr", 0.3819, 0.1578, 0.9143], ["O", 0.7767, 0.2117, 0.8014], ["O", 0.4583, 0.5315, 0.0961], ["O", 0.2391, 0.9563, 0.592], ["O", 0.8848, 0.4018, 0.9673], ["Zr", 0.4046, 0.0336, 0.5374], ["O", 0.5442, 0.2545, 0.8792], ["Zr", 0.2095, 0.3643, 0.3226], ["O", 0.0037, 0.9151, 0.5944], ["O", 0.7033, 0.6059, 0.2265], ["O", 0.4843, 0.6968, 0.3687], ["O", 0.0674, 0.8503, 0.033], ["O", 0.4131, 0.6624, 0.6117], ["Zr", 0.6132, 0.1692, 0.7005], ["Y", 0.9528, 0.9603, 0.1658], ["O", 0.6037, 0.7664, 0.9333], ["O", 0.1312, 0.6317, 0.8836], ["Zr", 0.6519, 0.0033, 0.1302], ["Zr", 0.5779, 0.6623, 0.1042], ["O", 0.9409, 0.6368, 0.6892], ["Zr", 0.8431, 0.5344, 0.1062], ["Zr", 0.5849, 0.7607, 0.5178], ["O", 0.5452, 0.8431, 0.1575], ["Zr", 0.8007, 0.2422, 0.2005], ["O", 0.1567, 0.4971, 0.6907], ["O", 0.6746, 0.4851, 0.7932], ["Zr", 0.2052, 0.3095, 0.6456], ["Zr", 0.7309, 0.6667, 0.8416], ["O", 0.1268, 0.3791, 0.9198], ["O", 0.188, 0.6937, 0.5719], ["O", 0.9936, 0.713, 0.4598], ["O", 0.3652, 0.7449, 0.8741], ["Zr", 0.7278, 0.5095, 0.3899], ["Zr", 0.1145, 0.689, 0.2444], ["O", 0.8354, 0.8273, 0.7829], ["O", 0.0724, 0.8714, 0.2972], ["Y", 0.4971, 0.3341, 0.1675], ["O", 0.1557, 0.2016, 0.2454], ["Zr", 0.2586, 0.66, 0.7397], ["Zr", 0.3071, 0.1001, 0.202], ["O", 0.5354, 0.9291, 0.4075], ["Y", 0.914, 0.2581, 0.5464], ["Zr", 0.0059, 0.4868, 0.8345], ["Zr", 0.1344, 0.8525, 0.4756], ["O", 0.6821, 0.3564, 0.0985], ["O", 0.8748, 0.4562, 0.4825], ["O", 0.7606, 0.1324, 0.586], ["O", 0.3712, 0.5148, 0.809], ["Zr", 0.1275, 0.0318, 0.7243], ["O", 0.3318, 0.3049, 0.037], ["O", 0.5698, 0.5245, 0.5058], ["Zr", 0.7093, 0.3394, 0.9164], ["O", 0.2642, 0.7548, 0.3606], ["O", 0.2405, 0.6845, 0.1071], ["O", 0.3754, 0.4581, 0.3369], ["O", 0.9017, 0.6375, 0.9282], ["Y", 0.2806, 0.5065, 0.9995], ["O", 0.858, 0.4124, 0.2444], ["O", 0.9599, 0.6514, 0.1755], ["O", 0.0718, 0.1672, 0.6226], ["O", 0.552, 0.3339, 0.6421], ["O", 0.9561, 0.1671, 0.1148], ["O", 0.1529, 0.4245, 0.1594], ["O", 0.8067, 0.9212, 0.0271], ["Zr", 0.9999, 0.7936, 0.875], ["O", 0.6425, 0.141, 0.2536], ["O", 0.9653, 0.3886, 0.6907], ["O", 0.4671, 0.1156, 0.0982], ["O", 0.483, 0.8845, 0.6287], ["O", 0.6172, 0.363, 0.3445], ["O", 0.213, 0.1015, 0.0319]]}, "run_times": ["r²SCAN and HSE06 on the channel's crystal in our DFT code (8 atoms): 41 s on 16 vCPUs (AMD EPYC).", "melt, quench and vibrations of the glass with PET-MAD, 6 runs (103 atoms): 875 to 2,463 s each on 4 vCPUs (AMD EPYC, Intel Xeon).", "r²SCAN relaxation of the glass in our DFT code, 6 runs (103 atoms): 186 to 377 s each on 16 vCPUs (AMD EPYC).", "levels of the glass in our DFT code, once with HSE06 and twice with dielectric-dependent PBE0, 6 runs (103 atoms): 260 to 349 s each on 16 vCPUs (AMD EPYC, Intel Xeon).", "melt and quench of the insulator on the channel with PET-MAD, 10 runs (224 atoms): 934 to 1,354 s each on 16 vCPUs (AMD EPYC, Intel Xeon).", "r²SCAN relaxation of the stack in our DFT code, 10 runs (224 atoms): 198 to 638 s each on 16 vCPUs (AMD EPYC, Intel Xeon)."]}